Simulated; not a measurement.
{"formula": "ZnMn2(PO4)2·H2O", "space_group": "P2_1/c", "property": "band gap", "method": {"name": "HSE06, without phonons or spin–orbit coupling", "program": "dft"}, "notes": ["Excitations within a partly filled d shell can absorb light far below this gap.", "The remaining notes are on the crystal's structure and ground state.", "r²SCAN+U can choose the wrong magnetic order, or give one to a crystal that really has none."], "caution": "The crystal's structure or ground state is in some doubt; see the notes after the results.", "structure": {"cell": {"a": 8.186, "b": 10.179, "c": 9.426, "beta": 118.08}, "sites": [["Zn", "4e", 0.0657, 0.1192, 0.4383], ["Mn", "4e", 0.2607, 0.6157, 0.7809], ["Mn", "4e", 0.4197, 0.6402, 0.5334], ["H", "4e", 0.1972, 0.0965, 0.8227], ["H", "4e", 0.2682, 0.1301, 0.0013], ["P", "4e", 0.0229, 0.1773, 0.1352], ["P", "4e", 0.3756, 0.5846, 0.1726], ["O", "4e", 0.0279, 0.7215, 0.7707], ["O", "4e", 0.1128, 0.063, 0.2583], ["O", "4e", 0.1503, 0.6322, 0.5167], ["O", "4e", 0.1642, 0.2338, 0.0869], ["O", "4e", 0.1721, 0.5326, 0.0935], ["O", "4e", 0.3049, 0.0854, 0.9275], ["O", "4e", 0.3925, 0.6852, 0.3001], ["O", "4e", 0.4115, 0.6499, 0.0427], ["O", "4e", 0.4913, 0.5316, 0.7524]], "relaxed_in": "r²SCAN+U (U = 1.7 eV on Mn)", "starting_structure": "a measured one from the Crystallography Open Database"}, "values": {"band_gap_eV": 4.79, "gap_type": "direct", "valence_top_at": "Γ", "conduction_bottom_at": "Γ", "least_direct_gap_eV": 4.79, "sizes_of_the_largest_moments_within_atomic_spheres_μB": {"Mn": 4.28}}, "ground_state": {"method": "r²SCAN+U", "program": "dft", "energy_above_hull_meV_per_atom": 0, "band_gap_eV": 3.68, "magnetic_order": "antiferromagnetic"}, "notes_on_the_results": {"notes": ["The remaining notes are on the crystal's structure and ground state.", "In rougher runs, whose k-points may differ, another magnetic order lies only 1.8 meV per Mn above the one that is given, and has a gap in r²SCAN+U that is about 0.3 eV narrower."], "on_the_method": {"known_error": "We have no test on such salts of divalent manganese, and in our tests on ten ionic halides without moments, to which it gave 4 to 6 eV, HSE06 was 1.1 to 2.6 eV narrower than the measured band gap."}}, "run_times": {"this_property": ["HSE06 single point with band energies (64 atoms, 8 k-points, bands at 5 k-points, spin-polarised): 99 s on 32 vCPUs (AMD EPYC)."]}}